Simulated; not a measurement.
{"formula": "MgNiAl", "space_group": "Imma", "property": "relaxed structure and formation energy", "method": {"name": "r²SCAN", "program": "dft", "known_error": "On alloys and other crystals with few anions or none in our tests, it missed measured formation enthalpies by 0.05 eV per atom and volumes by 1.5% on average. Its competing phases and elements may have used any of our builds. Put on one zero, their energies agreed within 0.13 meV per atom in nine of ten, but about one magnetic run in fifty ended in another state."}, "notes": ["A learned potential took the relaxation's first steps, and DFT finished it. No distortion of lower symmetry was looked for, except any that an order of spins or orbitals brings, so the crystal may be unstable against one.", "The hull is built from a list of measured and predicted phases of these elements, in the same method. Most of those were relaxed by a learned potential and then loosely by DFT, which in a few left the potential's cell as it was.", "In our tests the cohesive energies of 22 transition metals missed by 0.4 eV per atom on average, and a compound carries its elements' errors in proportion.", "The states at the Fermi level are averaged over about 0.1 eV.", "The formation energy is relative to hcp Mg, ferromagnetic fcc Ni and fcc Al.", "Our list of phases has no other structure of this formula, so none was compared."], "structure": {"cell": {"a": 5.089, "b": 5.124, "c": 6.738}, "sites": [["Mg", "4e", 0, 0.25, 0.6115], ["Ni", "4c", 0.25, 0.25, 0.25], ["Al", "4a", 0, 0, 0]], "relaxed_in": "r²SCAN", "before_relaxation": {"source": "a calculated one from the Alexandria database", "space_group": "Imma", "cell": {"a": 5.15, "b": 5.171, "c": 6.758}, "sites": [["Mg", "4e", 0, 0.25, 0.6114], ["Ni", "4c", 0.25, 0.25, 0.25], ["Al", "4a", 0, 0, 0]]}}, "values": {"formation_energy_eV_per_atom": -0.376, "energy_above_hull_meV_per_atom": 75, "cohesive_energy_eV_per_atom": 3.69, "band_gap_eV": 0.0, "states_at_fermi_level_per_eV_per_atom": 0.31, "unenhanced_sommerfeld_coefficient_mJ_per_K2_per_mol_of_atoms": 0.74, "density_g_per_cm3": 4.16, "volume_Å3_per_atom": 14.64, "magnetic_order": "none", "dimensions_of_bonding": 3, "is_polar": false, "nearest_neighbours_Å": {"Ni–Al": 2.47, "Mg–Ni": 2.75}, "neighbours": {"Mg": "6 Ni (2 at 2.75 and 4 at 3.01 Å), 6 Al (2 at 2.91 and 4 at 2.95 Å) and 4 Mg (2 at 2.97 and 2 at 3.16 Å)", "Ni": "4 Al at 2.47 Å, 2 Ni at 2.54 Å and 6 Mg (2 at 2.75 and 4 at 3.01 Å) [icosahedron]", "Al": "4 Ni at 2.47 Å, 2 Al at 2.56 Å and 6 Mg (2 at 2.91 and 4 at 2.95 Å) [icosahedron]"}, "lowest_mixture_of_other_formulas": [{"formula": "NiAl", "space_group": "Pm-3m", "share_of_atoms": 0.667, "formation_energy_eV_per_atom": -0.676, "structure_is_from": "the Materials Project"}, {"formula": "Mg", "share_of_atoms": 0.333}], "energy_above_that_mixture_meV_per_atom": 75}, "notes_on_the_results": {"notes": ["No lower state came from starting with parallel or opposed spins."]}, "run_times": {"relaxation_and_ground_state": ["The learned potential PET-OMat, first guess at the structure, which DFT may not use (6 atoms): 10 s on 4 vCPUs (AMD EPYC).", "r²SCAN single point, 12 runs: from 6 s (6 atoms, 5×5×5 k-mesh, spin-polarised) to 16 s (12 atoms, 192 k-points, spin-polarised, light settings) on 4 vCPUs (Intel Xeon), summing to 2.0 min.", "r²SCAN single point, 2 runs (12 atoms, spin-polarised, light settings): 6 s (256 k-points) and 15 s (216 k-points) on 16 vCPUs.", "r²SCAN relaxation (6 atoms, 432 k-points, 4 steps): 13 s on 4 vCPUs (Intel Xeon).", "r²SCAN relaxation (6 atoms, 10×10×10 k-mesh, 4 steps): 14 s on 16 vCPUs (Intel Xeon).", "r²SCAN single point with band energies (6 atoms, 8×8×8 k-mesh, bands at 371 k-points): 4 s on 16 vCPUs (AMD EPYC).", "Together these used 20 vCPU-minutes."]}}